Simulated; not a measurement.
{"formula": "NbS2Cl2", "space_group": "C2/m", "property": "the paramagnet's gap, local moments and mass enhancement, from its d electrons' repulsion", "method": {"name": "DFT+DMFT, starting from the crystal as relaxed in r²SCAN+rVV10", "program": "w2dynamics 1.1.5; Quantum ESPRESSO 7.5; TRIQS 4.0.2", "settings": {"double_counting": "following", "kelvin": 600, "anion_u": true}, "run_in": "r²SCAN+DMFT at 600 K", "by_quantity": ["band gap: r²SCAN+DMFT at 600 K, paramagnetic"], "in_general": "Dynamical mean-field theory solves open d shells' density–density repulsion by quantum Monte Carlo, without magnetic order, spin–orbit coupling or correlations between atoms. It starts from DFT, with a fixed U lowering anions' p levels. U is from linear response (±0.5 eV), and J 70% of the atom's. Gaps are mostly within 1 eV of measurement (Fe₂O₃'s is nearly doubled), γ within about threefold. Some Mott insulators stay metallic. Its bands are r²SCAN's, or PBEsol's if that loop fails, lets a d count run away or loses a high spin. In our tests its gaps on r²SCAN's and PBEsol's bands differed by up to about 0.8 eV, either way. On r²SCAN's its γ was lower in 9 of 10 metals, typically by 15%, and so further below measurement in 8. On r²SCAN's bands over a third of the high-spin oxides of Mn, Fe and Co didn't settle, and so got no values. On PBEsol's, the fluoride MnF₂'s gap is 2 to 4 eV too narrow. Quantum ESPRESSO gives the bands and U. TRIQS gives the orbitals and lattice sums, and w2dynamics the Monte Carlo, which TRIQS repeats. Our own scripts run the loop, fit the self-energy, and derive gaps, masses and γ.", "caveats": ["A broad band may give none, though it holds many states. The gap is found from a self-energy that is continued from imaginary frequencies, so gaps that differ by under about 0.4 eV may differ only by noise.", "Hund's coupling, the double counting and the use of a U on anions were chosen here to suit measured gaps, masses and heat capacities, perhaps including this crystal's."]}, "values": {"paramagnet's_state_by_DMFT_(insulator_semimetal_bad_metal_damped_metal_or_Fermi_liquid)": "insulator", "paramagnet's_gap_by_DMFT_in_eV": 1.9, "magnetic_ions'_share_of_the_states_at_the_poorer_edge_of_the_gap_by_DMFT_taken_as_0_if_there_is_no_gap_or_a_wide_band_sets_it_in_%": 0, "mass_enhancement_by_DMFT": null, "electronic_heat_capacity_coefficient_γ_by_DMFT_per_formula_unit_in_mJ/(mol_K²)": null, "paramagnet's_largest_lasting_local_moment_along_one_axis_by_DMFT_in_μB": 0, "largest_instantaneous_local_moment_along_one_axis_by_DMFT_in_μB": 1.56}, "structure": {"cell": {"a": 6.258, "b": 11.107, "c": 6.666, "beta": 110.84}, "sites": [["Nb", "4g", 0, 0.129, 0], ["S", "4i", 0.1513, 0, 0.326], ["S", "4i", 0.3448, 0, 0.1413], ["Cl", "8j", 0.2235, 0.2075, 0.769]], "relaxed_in": "r²SCAN+rVV10", "starting_structure": "a measured one from the Crystallography Open Database"}, "notes_on_the_results": {"notes": ["DFT+DMFT of the paramagnet at 600 K, by w2dynamics and TRIQS on Quantum ESPRESSO's r²SCAN bands without spin (with a GGA's pseudopotentials). The p levels are lowered by a fixed U, from linear response in other compounds: 4 eV on Cl and 3 eV on S. The d shells have U from linear response in PBEsol and J at 70% of the free atom's: 2.9 and 0.48 eV for Nb.", "The paramagnet is an insulator, with a gap of 1.9 eV, where the bands have a gap of 1.9 eV. In their nearest 0.5 eV, the main bodies of states are 79% Nb d on the filled side and 65% Nb d on the empty one. They begin 0.2 eV further apart than the gap's edges, so the few states that set it may be of another kind.", "Nb's d shell holds 3.58 electrons with its share of the bonds (3.66 in the bands), and that number fluctuates by ±1.14. Electrons in each orbital: 1.14; 0.44; 0.67; 0.47; 0.86.", "Nb's moment is 1.56 μB at any instant, as a root mean square along one axis, and 0.00 μB of that lasts rather than being screened. Its d states peak at about −3.0, −1.2 and +2.0 eV from the middle of the gap. Peaks that lie over 1 eV away are rough, and may merge. A broad band may give none, though it holds many states. The gap is found from a self-energy that is continued from imaginary frequencies, so gaps that differ by under about 0.4 eV may differ only by noise."], "on_the_method": {"caveats": ["In their nearest 0.5 eV, the main bodies of states are 79% Nb d on the filled side and 65% Nb d on the empty one. They begin 0.2 eV further apart than the gap's edges, so the few states that set it may be of another kind."]}}, "run_times": {"this_calculation": ["Quantum ESPRESSO, DFPT@PBEsol linear-response Hubbard U with its ground state (10 atoms, 1 perturbed atom, coarse k- and q-meshes): 2.1 min on 16 vCPUs (Intel Xeon)."]}}